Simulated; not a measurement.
{"formula": "Ga4SnSb2Te", "space_group": "I-42m", "property": "effective masses", "method": {"name": "r²SCAN+rVV10 without spin–orbit coupling or phonons, as the bare bands' conductivity masses, averaged over each edge's carriers at 300 K", "program": "The DFT code and BoltzTraP2 26.3.1", "known_error": "In our tests against HSE06 with spin–orbit coupling, r²SCAN's mean masses were 8% off for the electrons of 12 semiconductors and 13% off for the holes of nine, which were mostly too light."}, "notes": ["A carrier's mass is the harmonic mean over directions.", "The distance to the next band is the least at one k-point, among the states within 0.1 eV of the edge.", "A density-of-states mass gives the effective density of states at 300 K, and can lie under the conductivity mass where a band isn't parabolic.", "Spin–orbit coupling on its heavy atoms can change the masses markedly.", "The remaining notes are on the crystal's structure and ground state.", "The ground state's two gaps alone don't show whether spin–orbit coupling has inverted the bands.", "Without spin–orbit coupling, a narrow gap in r²SCAN+rVV10 of a compound of Sb, Te, Hg or Tl can be too wide as well as too narrow.", "With spin–orbit coupling a gap in r²SCAN+rVV10 is usually too narrow, unless the bands are inverted, so it needn't be nearer the real one than the gap without."], "values": {"electron_mass_mₑ": 0.036, "electron_masses_by_direction_mₑ": {"in the ab plane": 0.036, "along c": 0.036}, "electron_density_of_states_mass_mₑ": 0.032, "effective_density_of_conduction_states_at_300_K_per_cm3": 1.4e+17, "conduction_bottom_at": "Γ", "distance_to_the_next_conduction_band_eV": 0.58, "hole_mass_mₑ": 0.31, "hole_masses_by_direction_mₑ": {"in the ab plane": 0.31, "along c": 0.32}, "hole_density_of_states_mass_mₑ": 0.86, "effective_density_of_valence_states_at_300_K_per_cm3": 2e+19, "valence_top_at": "Γ", "distance_to_the_next_valence_band_eV": 0.0}, "structure": {"cell": {"a": 6.132, "c": 12.322}, "sites": [["Ga", "8i", 0.2407, 0.2407, 0.1266], ["Sn", "2a", 0, 0, 0], ["Sb", "4d", 0, 0.5, 0.25], ["Te", "2b", 0, 0, 0.5]], "relaxed_in": "r²SCAN+rVV10", "starting_structure": "a calculated one from the Alexandria database"}, "ground_state": {"method": "r²SCAN+rVV10", "program": "dft", "energy_above_hull_meV_per_atom": 21, "magnetic_order": "none"}, "run_times": {"this_property": ["r²SCAN+rVV10 single point with band energies (8 atoms, 5×5×5 k-mesh, bands at 30 k-points): 24 s on 4 vCPUs (AMD EPYC).", "r²SCAN+rVV10 single point with band energies, 5 runs (8 atoms, 5×5×5 k-mesh): from 18 s (bands at 253 k-points) to 46 s (bands at 320 k-points) on 16 vCPUs, summing to 2.2 min.", "BoltzTraP2, band interpolation and Boltzmann transport (8 atoms, 5 bands, 643 irreducible k-points): 12 s on 4 vCPUs (AMD EPYC).", "Together these used 38 vCPU-minutes."]}}